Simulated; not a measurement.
{"formula": "Mg30CdZnO32", "space_group": "P4/mmm", "property": "surface energy and band edges", "of": {"face": "(0 0 1)", "terminations": ["Mg8O7, with O at 0.10 Å beneath it as cut", "Mg7CdO8, with Mg8O7 at 2.12 Å beneath it as cut"]}, "method": {"name": "r²SCAN on a slab, with HSE06 for the band edges that are marked so", "program": "dft", "known_error": "In our tests on ten faces, ionisation energies were on average 0.4 eV off in HSE06 and 0.8 in r²SCAN, and up to 1.1 and 1.7 too low (MgO), and seven faces' affinities 0.3 and 0.4 eV off on average, and up to 0.9 and 1.2; the surface energy is untested."}, "notes": ["The band edges are the crystal's own, and leave out the face's states in the gap, which either side may hold.", "The cut breaks 21.0 Mg–O (2.11 to 2.14 Å) and 1.4 Cd–O (2.22 Å) bonds per nm², for the two new faces together.", "The slab's two sides differ, so its energy and stress are their means, and any pair of numbers is in the order of the terminations.", "The slab is bare and stoichiometric. A learned potential (PET-OMat) chose its cut and starting positions, from which r²SCAN relaxed it, with its middle held. A reconstruction may have been missed.", "The remaining notes are on the crystal's structure and ground state.", "The gap in r²SCAN is typically 20 to 30% too narrow, by our tests."], "structure": {"cell": {"a": 8.461, "c": 8.45}, "sites": [["Mg", "1a", 0, 0, 0], ["Mg", "1b", 0, 0, 0.5], ["Mg", "2e", 0, 0.5, 0.5], ["Mg", "2f", 0, 0.5, 0], ["Mg", "4j", 0.2477, 0.2477, 0], ["Mg", "4k", 0.2499, 0.2499, 0.5], ["Mg", "8s", 0.2498, 0, 0.2503], ["Mg", "8t", 0.2473, 0.5, 0.2526], ["Cd", "1c", 0.5, 0.5, 0], ["Zn", "1d", 0.5, 0.5, 0.5], ["O", "2g", 0, 0, 0.2503], ["O", "2h", 0.5, 0.5, 0.2629], ["O", "4i", 0, 0.5, 0.2514], ["O", "4l", 0.2481, 0, 0], ["O", "4m", 0.2491, 0, 0.5], ["O", "4n", 0.2368, 0.5, 0], ["O", "4o", 0.2441, 0.5, 0.5], ["O", "8r", 0.2505, 0.2505, 0.2498]], "relaxed_in": "r²SCAN", "starting_structure": "a calculated one from the Materials Project", "slab": {"atoms": 192, "thickness_A": 25.4, "surface_cell": {"a": 8.46, "b": 8.46, "gamma": 90.0}}}, "values": {"mean_surface_energy_J_per_m2": 1.0, "ionisation_energy_eV": [4.68, 4.55], "electron_affinity_eV": [0.38, 0.25], "ionisation_energy_hse06_eV": [5.45, 5.28], "electron_affinity_hse06_eV": [0.13, -0.03], "empty_surface_states_below_conduction_bottom_eV": 1.26, "mean_tensile_surface_stress_averaged_over_directions_N_per_m": 3.6, "outer_atoms_move_out_from_slab_middle_A": [{"O": 0.0, "Mg": -0.03}, {"Mg": -0.06, "Cd": 0.28, "O": 0.0}]}, "ground_state": {"method": "r²SCAN", "program": "dft", "energy_above_hull_meV_per_atom": 17, "magnetic_order": "none"}, "run_times": {"this_property": ["The learned potential PET-OMat, first guess at the structure, which DFT may not use (64 atoms): 13 s on 4 vCPUs (AMD EPYC).", "The learned potential PET-OMat, screening and relaxations of candidate slabs, 3 runs: from 51 s (at most 128 atoms, 1 face) to 4.7 min (at most 200 atoms, 6 faces) on 16 vCPUs (AMD EPYC), summing to 8.1 min.", "r²SCAN single point, 8 runs (cell with vacuum): from 19 s (128 atoms, 4 k-points) to 70 s (192 atoms, 9 k-points) on 16 vCPUs (AMD EPYC), summing to 5.6 min.", "r²SCAN single point, 2 runs (64 atoms, 3×3×3 k-mesh): 21 s each on 4 vCPUs (AMD EPYC).", "r²SCAN relaxation in a fixed cell, 4 runs (4 k-points, cell with vacuum): from 26 s (128 atoms, 5 steps) to 56 s (192 atoms, 4 steps) on 16 vCPUs (AMD EPYC), summing to 2.7 min.", "r²SCAN single point with band energies, 3 runs: from 13 s (64 atoms, 3×3×3 k-mesh, bands at 1 k-point) to 2.6 min (192 atoms, 9 k-points, bands at 16 k-points, cell with vacuum) on 16 vCPUs (AMD EPYC), summing to 4.4 min.", "HSE06 single point, 3 runs: from 61 s (64 atoms, 3×3×3 k-mesh) to 2.6 min (128 atoms, 4 k-points, cell with vacuum) on 16 vCPUs, summing to 6.0 min.", "Together these used 7.2 vCPU-hours.", "These runs were for 2 cuts of its faces together."]}}